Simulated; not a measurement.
{"formula": "V5Mn6Ge", "space_group": "Cmmm", "property": "Bader charges", "method": {"name": "r²SCAN, with Bader's analysis of the density", "program": "our DFT code", "known_error": "In our tests on over 100 crystals, our DFT code's and VASP's mean charges of an element differed by 0.01 e in the median, and by about 0.3 e at most, in perchlorates, where our DFT code's match a calculation with all the electrons."}, "notes": ["Sites are numbered by element in the order of the structure's list, and are given only where an element's atoms differ by 0.05 e or more.", "A Bader charge is not an oxidation state: in a salt it's usually smaller, and in an alloy it also counts how the atoms share the space.", "Our own script averages the atoms' charges, and gives any maximum of the density on a bond between two like atoms of a non-metal or metalloid to those atoms.", "Electrons between the atoms, as in an electride, count as an atom's unless the density has a maximum there.", "The remaining notes are on the crystal's structure and ground state.", "r²SCAN can give a metal moments that are too large, or that the real one lacks, and can choose the wrong order.", "r²SCAN's large moments on V made several metals' volumes over 5% too large in our tests."], "caution": "The crystal's structure or ground state is in some doubt; see the notes after the results.", "structure": {"cell": {"a": 4.237, "b": 12.721, "c": 6.004}, "sites": [["V", "2a", 0, 0, 0], ["V", "4i", 0, 0.3334, 0], ["V", "4j", 0, 0.3367, 0.5], ["Mn", "4l", 0, 0.5, 0.2429], ["Mn", "8n", 0, 0.1682, 0.248], ["Ge", "2d", 0, 0, 0.5]], "relaxed_in": "r²SCAN", "starting_structure": "a calculated one from the Alexandria database"}, "values": {"mean_charges_e": {"V": 0.59, "Mn": -0.34, "Ge": -0.89}, "charges_of_unlike_sites_e": {"Mn1": -0.27, "Mn2": -0.38}, "mean_basin_volumes_Å3": {"V": 11.7, "Mn": 14.2, "Ge": 17.7}}, "ground_state": {"method": "r²SCAN", "program": "our DFT code", "energy_above_hull_meV_per_atom": 0, "magnetic_order": "ferrimagnetic"}, "notes_on_the_results": {"notes": ["The remaining notes are on the crystal's structure and ground state.", "A non-collinear magnetic order, of which none was calculated, is likely to be lower."]}, "run_times": {"this_property": ["Our DFT code, r²SCAN single point with Bader charges (12 atoms, 540 k-points, spin-polarised): 49 s on 16 vCPUs (AMD EPYC)."]}}